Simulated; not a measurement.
{"property": "migration barrier of a dopant or an impurity", "host": "TaN", "host_structure": "WC-type", "guest": "Au", "defect": "Au on a site of Ta, paired with a vacancy of Ta", "definition": "The highest point of the lowest path that was found on which the guest can travel without end in at least one direction, counted from the defect's lowest form (a form is a relaxed local minimum). As for diffusion in equilibrium, the path needn't pass through that form, though a guest that starts there has to get out of it first. Only paths on which the vacancy stays within 4.2 Å of the guest's site count, so the path has any way that the vacancy needs round the guest as well as their exchange. At most one host atom may be on a site of another element, and it has to stay near the guest. It leaves out the energy to form the vacancy.", "method": "Plane-wave PAW DFT in our DFT code, on the host's r²SCAN lattice, with the supercell fixed and all atoms free. Forms were relaxed from many starts and joined by climbing-image elastic bands, in r²SCAN at 420 eV, in 96 sites with 2×2×2 k-points. In all it took 12 relaxations and 19 bands in r²SCAN. r²SCAN's barrier is from single points on the deciding structures, at 520 eV with 5×5×4 k-points. It has no spin polarisation. There is no zero-point, thermal, spin–orbit or added dispersion term.", "known_errors": "r²SCAN missed 10 measured activation energies of solutes in Cu and Al by 0.23 eV on average (at worst 0.56 too low). No other host was checked. The search can miss a lower form or path. A second one, with other random starts and twice the effort, moved 3 of 97 barriers by over 0.1 eV. VASP, on the same structures, came within 0.02 eV of 18 r²SCAN barriers of closed-shell defects in hosts with a gap, on average, and 0.11 at worst.", "migration_barrier_eV": {"r2SCAN": 3.1}, "r2SCAN_barrier_is_for_travel": "within the (0 0 1) plane", "highest_hop_in_which_the_guest_moves": {"top_over_the_lowest_form_eV": {"r2SCAN": 2.05}, "top_over_its_own_lower_end_in_r2SCAN_as_relaxed_eV": 2.02}, "directions": {"about": "These are r²SCAN's as relaxed, and those by extent count from form A. Directions and planes are in the conventional cell, and stand for their equivalents, which together may span more dimensions than one path does. All but the lowest had a lighter search, and so are upper bounds.", "r2SCAN_barriers_by_extent_of_travel_eV": {"within the (0 0 1) plane": 3.08, "in all three dimensions": 4.25}}, "path": {"about": "Structures and energies here are r²SCAN's as relaxed, before the final single points, and energies count from form A. A letter stands for all of a form's copies by symmetry, and a hop may be taken either way. Up to five of the lowest forms are listed, with those on the path. Other atoms than those named may lie well off their sites.", "forms": {"A": {"r2SCAN_energy_eV": 0.0, "is": "Au on a site of Ta, with a site of Ta empty 2.9 Å from its own. Nearest to the guest are 6 N at 2.37 to 2.45 Å and at least 6 Ta at 2.82 to 2.94 Å."}, "B": {"r2SCAN_energy_eV": 0.04, "is": "Au 0.8 Å from a site of Ta, with a site of Ta empty 2.9 Å from its own. Nearest to the guest are 3 N at 2.11 Å."}, "C": {"r2SCAN_energy_eV": 0.76, "is": "Au on a site of Ta, with a site of Ta empty 4.1 Å from its own. Nearest to the guest are 6 N at 2.40 to 2.44 Å and 8 Ta at 2.81 to 2.96 Å."}, "D": {"r2SCAN_energy_eV": 4.13, "is": "Au 1.0 Å from a site of N, with a site of Ta empty 2.2 Å from its own, and a host atom on another element's site. Nearest to the guest are 3 N at 2.30 to 2.59 Å and 4 Ta at 2.76 to 2.77 Å."}, "E": {"r2SCAN_energy_eV": 4.15, "is": "Au 1.0 Å from a site of N, with a site of Ta empty 2.2 Å from its own, and a host atom on another element's site. Nearest to the guest are 2 N at 2.35 to 2.38 Å, 4 Ta at 2.49 to 2.90 Å and 2 N at 2.69 to 2.75 Å."}}, "hops": [{"hop": 1, "between": ["A", "A"], "largest_moves": "Ta by 2.9 Å", "r2SCAN_energies_along_it_eV": [0.0, 1.18, 2.55, 3.08, 3.07, 2.91, 1.92, 0.79, 0.0], "is_the_highest": true}, {"hop": 2, "between": ["A", "A"], "largest_moves": "Ta by 2.7 Å", "r2SCAN_energies_along_it_eV": [0.0, 1.15, 2.54, 2.86, 2.69, 1.83, 0.63, 0.05]}, {"hop": 3, "between": ["A", "A"], "largest_moves": "Au by 2.9 Å", "r2SCAN_energies_along_it_eV": [0.0, 0.36, 1.55, 2.02, 1.74, 1.01, 0.39, 0.0]}], "a_sequence_of_hops_that_repeats": [1, 2, 3], "at_the_highest_saddle": "Nearest to the guest are 2 N at 2.19 Å, 4 N at 2.50 to 2.55 Å and 3 Ta at 2.52 to 2.67 Å."}, "r2SCAN_as_relaxed_by_sites_in_the_supercell_eV": {"96": 3.08}, "structures": {"about": "The cells are the host's r²SCAN ones. The atoms are those within 4.5 Å of the guest, in Å from it, as r²SCAN relaxed them. The saddle needn't lie beside the lowest form.", "space_group": "P-6m2 (187)", "conventional_cell_ang": [[2.936, 0.0, 0.0], [-1.468, 2.543, 0.0], [0.0, 0.0, 2.885]], "supercell_ang": [[0.0, -10.171, 0.0], [-8.808, 5.085, 0.0], [0.0, 0.0, -11.538]], "lowest_form": ["Au 0.00 0.00 0.00", "N 1.50 -0.95 1.57", "N 1.50 -0.95 -1.57", "N 0.00 1.87 1.53", "N 0.00 1.87 -1.53", "N -1.65 -0.95 1.54", "N -1.65 -0.95 -1.54", "Ta 1.47 -2.40 0.00", "Ta -0.03 -0.01 2.82", "Ta -0.03 -0.01 -2.82", "Ta 1.46 2.54 0.00", "Ta -1.44 2.56 0.00", "Ta -2.94 -0.04 0.00", "Ta -1.52 -2.54 0.00", "N -2.93 1.67 1.42", "N -2.93 1.67 -1.42", "N -0.02 -3.37 1.43", "N -0.02 -3.37 -1.43", "N 2.90 1.79 1.48", "N 2.90 1.79 -1.48", "Ta 2.93 -0.01 2.77", "Ta 2.93 -0.01 -2.77", "Ta 1.45 -2.55 2.89", "Ta 1.45 -2.55 -2.90", "Ta -1.48 2.55 2.89", "Ta -1.48 2.55 -2.89", "Ta 1.46 2.57 2.89", "Ta 1.46 2.57 -2.89", "Ta -2.97 -0.01 2.89", "Ta -2.97 -0.01 -2.89", "Ta -1.51 -2.56 2.89", "Ta -1.51 -2.56 -2.89"], "highest_saddle": ["Au 0.00 0.00 0.00", "N -1.33 -0.75 -1.58", "N -1.33 -0.75 1.58", "N 1.90 -0.63 1.49", "N 1.90 -0.63 -1.49", "Ta 2.04 1.47 0.00", "N 0.42 2.03 -1.50", "N 0.42 2.03 1.50", "Ta -1.19 -2.38 0.00", "Ta -2.66 0.18 0.00", "Ta 0.35 0.22 -2.83", "Ta 0.35 0.22 2.83", "Ta 1.83 -2.21 0.00", "Ta -1.02 2.72 0.00", "N 0.34 -3.15 1.43", "N 0.34 -3.15 -1.43", "N -2.57 1.89 -1.42", "N -2.57 1.89 1.42", "Ta -1.14 -2.34 -2.90", "Ta -1.14 -2.34 2.90", "Ta -2.61 0.22 -2.90", "Ta -2.61 0.22 2.90", "Ta 1.82 -2.29 2.87", "Ta 1.82 -2.29 -2.87", "N 3.32 1.96 -1.48", "N 3.32 1.96 1.48", "Ta -1.08 2.76 -2.87", "Ta -1.08 2.76 2.87", "Ta 3.32 0.21 -2.81", "Ta 3.32 0.21 2.81", "N -2.61 -3.21 1.42", "N -2.61 -3.21 -1.42", "N -4.10 -0.62 -1.42", "N -4.10 -0.62 1.42", "Ta 1.83 2.82 -2.85", "Ta 1.83 2.82 2.85"]}, "warnings_in_any_run_including_those_set_aside": {"cutoff_below_recommended": "The cutoff of 420 eV is below the recommended 500 eV.", "neb_end_point": "The last end point has a residual force of 0.151 eV/Å, so the barrier from this end point is underestimated.", "neb_electronic_states": "The barrier may be based on energies from two different electronic states."}, "run_times": ["a stretch of the search, which is many r²SCAN relaxations and elastic bands, in our DFT code, 2 runs (95 atoms): 535 to 6,329 s each on 16 vCPUs (AMD EPYC).", "r²SCAN single point, at the higher cutoff and on the finer mesh, in our DFT code, 5 runs (95 atoms): 294 to 432 s each on 16 vCPUs (AMD EPYC)."]}